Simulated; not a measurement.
{"formula": "Hf3Rh4Cu", "space_group": "Pmmm", "property": "electric field gradients and quadrupole couplings", "method": {"name": "r²SCAN", "program": "dft", "known_error": "In our tests on 74 crystals, 83 quadrupole couplings of various elements lay typically 10% from the measured ones, and within 25% four times in five, though small ones can be far off."}, "notes": ["The gradients are for atoms at rest. Vzz is the tensor's principal value of largest size. A coupling is the size of eQVzz/h, for the isotope's tabulated quadrupole moment Q (Stone, IAEA, INDC(NDS)-0833, 2021). A site's number counts its element's sites in the structure's order.", "Spin–orbit coupling is left out, which can move the gradients at and beside Hf. In our tests it moved some heavy elements' by next to nothing, and Bi's in Bi₂Se₃ by over half."], "caution": "Some of these results are doubtful; see the notes after them.", "structure": {"cell": {"a": 3.51, "b": 4.232, "c": 8.595}, "sites": [["Hf", "1a", 0, 0, 0], ["Hf", "2r", 0, 0.5, 0.2747], ["Rh", "1f", 0.5, 0.5, 0], ["Rh", "1h", 0.5, 0.5, 0.5], ["Rh", "2s", 0.5, 0, 0.2539], ["Cu", "1c", 0, 0, 0.5]], "relaxed_in": "r²SCAN", "starting_structure": "a guess, made by putting other elements into another crystal's structure, and relaxing or resizing it with learned potentials"}, "values": {"sites": {"Hf1": {"Vzz_1e21_V_per_m2": -11.2, "asymmetry": 0.7, "isotope": "177Hf", "quadrupole_coupling_size_MHz": 914, "highest_NQR_line_MHz": 186}, "Hf2": {"Vzz_1e21_V_per_m2": -5.05, "asymmetry": 0.34, "isotope": "177Hf", "quadrupole_coupling_size_MHz": 411, "highest_NQR_line_MHz": 87.0}, "Rh1": {"Vzz_1e21_V_per_m2": 4.81, "asymmetry": 0.58}, "Rh2": {"Vzz_1e21_V_per_m2": -10.9, "asymmetry": 0.39}, "Rh3": {"Vzz_1e21_V_per_m2": -5.66, "asymmetry": 0.91}, "Cu": {"Vzz_1e21_V_per_m2": -2.96, "asymmetry": 0.05, "Vzz_axis": "along a", "isotope": "63Cu", "quadrupole_coupling_size_MHz": 15.7, "highest_NQR_line_MHz": 7.87}}}, "ground_state": {"method": "r²SCAN", "program": "dft", "energy_above_hull_meV_per_atom": 0, "magnetic_order": "none"}, "notes_on_the_results": {"notes": ["By Löwdin's projections, Cu's d orbitals hold 9.70 electrons, and dxy + dx²−y² − (dxz + dyz)/2 − dz² is −0.05, with z along the axis of Vzz. These counts move charge from anions to cations, so they compare only between sites with like neighbours, and to about 0.03 electron. A positive imbalance makes Vzz more positive, but uneven p orbitals, which aren't counted, often outweigh it.", "At Hf1, Hf2, Rh1, Rh2 and Rh3, a coarser mesh of k-points may change the gradient by up to a quarter, or by 0.04 × 10²¹ V/m² where it is small.", "Where the asymmetry is near 1, Vzz's sign and axis say little."]}, "run_times": {"this_property": ["r²SCAN single point with electric field gradients, 2 runs (8 atoms): 22 s (1,430 k-points) and 37 s (3,094 k-points) on 16 vCPUs (AMD EPYC).", "r²SCAN single point (8 atoms, 640 k-points): 51 s on 4 vCPUs (AMD EPYC).", "Together these used 19 vCPU-minutes."]}}